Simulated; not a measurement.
{"material": "amorphous Hf₈₅Lu₉Sr₆ oxide", "nominal_atomic_percent": {"Hf": 29.36, "Lu": 3.11, "O": 65.46, "Sr": 2.07}, "how_its_cells_were_made": "The learned potential PET-MAD-S 1.6 cooled 6 melts of about 100 atoms (starting temperature 4200 to 4500 K) at 92 to 99 K/ps, with its pressure corrected to DFT's, to 45% of their starting temperature, and then to 300 K in a few ps. VASP, in r²SCAN+rVV10 without spin, then relaxed each glass's atoms and volume at 0 K. Springs kept the hot anions from pairing. So fast a quench leaves more disorder than a real glass has, and the composition may really crystallise or unmix.", "cell": "Number 2 of 6. One cell's values scatter about the glass's.", "atoms_in_the_cell": {"Hf": 30, "Lu": 2, "O": 65, "Sr": 2}, "structure": {"method": "A learned potential's quench, last relaxed in r²SCAN+rVV10 by our DFT code.", "cubic_cell_side_angstrom": 10.742, "positions_angstrom": {"Hf": [[3.56, 6.37, 1.51], [10.72, 3.41, 8.43], [7.25, 1.42, 5.29], [7.08, 5.17, 6.81], [4.64, 9.61, 3.53], [3.74, 8.28, 8.91], [6.87, 10.14, 9.88], [10.36, 5.95, 1.84], [9.88, 8.15, 4.86], [4.28, 3.76, 6.54], [0.64, 7.91, 9.95], [1.81, 9.96, 5.68], [2.52, 5.15, 9.45], [7.15, 0.46, 2.23], [1.73, 8.86, 2.46], [3.38, 1.63, 3.55], [4.81, 2.07, 10.62], [7.59, 2.57, 8.63], [9.89, 10.73, 0.32], [6.54, 8.81, 6.65], [4.44, 0.54, 7.48], [8.33, 7.33, 9.13], [5.81, 5.16, 10.15], [8.56, 3.3, 1.05], [9.63, 4.34, 5.24], [1.74, 0.35, 9.32], [0.77, 6.35, 7.03], [4.03, 7.02, 5.34], [1.54, 2.84, 1.15], [2.09, 4.93, 3.86]], "Lu": [[10.28, 1.03, 3.85], [9.59, 10.56, 7.52]], "O": [[3.43, 0.45, 5.27], [8.16, 1.34, 7.07], [8.41, 5.11, 1.82], [5.39, 0.85, 3.51], [0.33, 9.12, 1.05], [7.8, 5.08, 4.96], [10.6, 3.95, 1.21], [3.63, 2.2, 1.53], [0.72, 8.35, 6.21], [9.66, 7.02, 0.12], [6.21, 9.4, 2.45], [4.21, 6.58, 9.96], [6.01, 2.9, 5.58], [9.21, 3.17, 9.78], [5.27, 9.63, 8.62], [2.18, 6.13, 5.49], [7.56, 5.51, 9.25], [0.99, 1.0, 0.36], [3.93, 5.99, 3.5], [5.96, 1.33, 8.78], [1.45, 6.84, 2.75], [7.15, 2.54, 2.33], [8.68, 3.91, 7.3], [0.37, 1.44, 8.26], [3.49, 2.2, 7.32], [2.06, 7.26, 8.43], [2.87, 10.56, 2.77], [9.04, 2.5, 4.75], [6.69, 3.28, 10.56], [9.89, 6.38, 5.82], [2.96, 8.62, 4.52], [2.39, 9.22, 10.09], [1.61, 3.31, 9.85], [8.21, 0.21, 3.92], [5.54, 5.74, 1.3], [3.13, 4.98, 7.62], [1.78, 6.49, 0.25], [8.48, 0.74, 9.64], [0.54, 5.31, 8.84], [9.38, 1.4, 1.71], [4.14, 4.0, 10.18], [10.7, 9.86, 9.33], [0.19, 0.37, 5.83], [1.38, 2.15, 3.14], [5.91, 3.98, 8.02], [10.17, 7.54, 8.32], [7.3, 7.05, 7.28], [5.63, 8.28, 4.81], [3.59, 0.95, 9.57], [0.43, 9.58, 3.85], [5.29, 5.48, 5.81], [7.91, 9.32, 8.28], [9.48, 7.31, 3.11], [8.44, 9.09, 5.8], [3.72, 8.28, 1.98], [8.18, 9.86, 0.89], [5.93, 0.56, 0.56], [2.69, 10.08, 7.59], [0.08, 4.79, 3.68], [2.5, 4.55, 1.88], [4.54, 7.85, 7.09], [6.82, 8.07, 10.26], [3.39, 3.47, 4.61], [5.99, 10.74, 6.2], [0.45, 4.18, 6.54]], "Sr": [[7.43, 7.53, 1.8], [6.05, 4.42, 3.45]]}}, "density": {"method": "The volume that VASP's r²SCAN+rVV10 gave after the learned potential's quench.", "known_error": "It was 4% from the measured density (root mean square) in 45 oxide glasses and dense films.", "g_per_cm3": 9.27}, "thermal_conductivity": {"method": "Calculated by the harmonic theory of Allen and Feldman, in r²SCAN+rVV10 without spin, by our plane-wave PAW DFT code. That relaxed the cell's atoms again at its volume, to 0.003 eV/Å, and found its force constants by perturbation theory, at 500 eV and Γ. They were interpolated to 4×4×4 wavevectors, with the long-ranged forces of the Born charges. A mode's diffusivity sums its couplings to the others by the heat flux, and we gave that sum's delta function a Gaussian's standard deviation of 1.1 meV, which is four spacings of the lower half of the modes. The modes have Bose–Einstein statistics, and the structure is frozen at every temperature. Anharmonicity, the long free paths of sound waves, any electrons' heat and a film's interfaces are left out.", "known_error": "It usually reads low, and it failed its check on films. For about 55 bulk oxide glasses at room temperature, it gave a median 0.8 of the measured value, and 0.65 to 1.1 for eight in ten. About a quarter of those were measured as diffusivities, which we multiplied by our own heat capacities. For 19 oxide and nitride films the median was 0.8 too, but that range was 0.5 to 1.6, and it predicted the changes between one laboratory's films no better than assuming none. In–Zn and In–Ga–Zn oxides read 0.45 to 0.75, and no oxide of Hf or Zr could be checked. Other temperatures are nearly unchecked, and the cold values can be much lower still, as Si₃N₄'s was at 100 K.", "at_300_k_w_per_m_k": 0.817, "along_x_y_and_z_at_300_k_w_per_m_k": [0.833, 0.824, 0.795], "by_temperature_w_per_m_k": {"100 K": 0.413, "150 K": 0.566, "200 K": 0.68, "250 K": 0.76, "300 K": 0.817, "400 K": 0.887, "500 K": 0.926, "600 K": 0.949}}, "dielectric_response": {"method": "Perturbation theory in r²SCAN+rVV10 by our DFT code, on a shifted 2×2×2 mesh, with the ions' part from the harmonic modes at Γ. One soft mode can dominate that part in a cell.", "known_error": "These weren't themselves checked against measurements. In 356 oxide cells both constants were a median 2% above those of a method in VASP, whose static constant erred by about 25% against measured oxides. That one was 1.6 to 1.8 times too high for five of nine films with much La or Zr, and only 0.4 to 0.6 of the four highest measured constants, those of Nb₂O₅, SrTa₂O₆, LaLuO₃ and a bismuth borate.", "electronic_dielectric_constant": 4.31, "static_dielectric_constant": 21.4, "mean_born_charges_e": {"Hf": 5.02, "Lu": 3.89, "O": -2.52, "Sr": 2.72}}, "run_times": ["r²SCAN+rVV10 relaxation, perturbation theory with a field and Allen–Feldman sums in our DFT code (99 atoms): 843 s on 16 vCPUs (AMD EPYC)."]}